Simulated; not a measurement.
{"series": "the vacancy at site 212 in a stack of orthorhombic Hf₀.₅Zr₀.₅O₂(100) on amorphous Al₂O₃, and in stacks of the same bonding, by the share of Zr among Hf and Zr", "what_changes": "the share of Zr among Hf and Zr", "about": "These values are gathered from the members' own records, and the series may have further members that aren't given here. A pair of members is compared in the methods that have both. The methods disagree on it if two put it in opposite orders, each by more than any stated margin, and it's otherwise too close to tell if one is within that margin. Signs are counted likewise. A percentage is null where the mean size is within the margin. Agreement between methods doesn't show that they're right.", "quantities": [{"quantity": "the level +2/+1, in eV over the valence edge that each member names", "methods_and_checks": ["Plane-wave PAW DFT, with waves that fade out about a cutoff of 510 eV and end at 561, the one k-point (¼, ¼, ¼) and 0.01 eV of Gaussian smearing. The meta-GGA r²SCAN and the screened hybrid HSE06 each relaxed all the atoms, at a fixed lattice. Each cell is a periodic stack of 200 to 350 atoms or so, and a charge's images are corrected for in a model of layered dielectrics. Each charge has the lowest form that a search found near that site with the charge kept at the defect. Where a level lies outside the stack's gap, one of its charges is only metastable, and may lie several eV over a form that gives its carrier to the bands. A layer's band edges are calculated apart, in the same functional on a k-mesh, and lined up by the potential at its inner atoms. They are the bulk material's, and lack a thin layer's confinement, though a monolayer's are those of the lone sheet. A crystal's have r²SCAN's shift from spin–orbit coupling, which nothing else has, and a glass's lie in the tails of its bands. Against 10 measured levels of dangling bonds at Si and SiC under SiO₂, HSE06 was 0.58 eV off on average (28% of the gap). That failed our check, as it did no better between like cases than predicting no change. On Si its +1/0 levels were on average 0.31 eV too low (28%), and its 0/−1 levels 0.13 eV too high (12%). On SiC those of a C adatom over a second-layer C, which may not be the measured centre, were 2.01 eV too high (62%). Against 46 measured levels of main-group defects in bulk crystals, placed in the middle of such stacks' channels, HSE06 gave a value for 43, and was 0.13 eV off on average (7% of the gap). That missed our marks, but beat predicting no change between like cases. Against 24 measured levels of transition metals placed likewise, HSE06 was 0.18 eV off on average (13% of the gap). That passed our check. Against 9 measured levels in insulators, which are less surely assigned, HSE06 gave a value for 7, and was 0.54 eV off on average (8% of the insulator's calculated gap), mostly too low. That missed our marks, but beat predicting no change between like cases. Against 36 measured valence offsets at insulators, HSE06 was 0.73 eV off on average (36% of their size), mostly too low. That missed our marks, but beat predicting no change between like cases. HSE06's isotropic hyperfine couplings were a median of 22% from 9 measured ones. That missed our marks, but beat predicting no change between like cases. No vacancy was annealed. An ionic glass can close up around an ionised one, so charge +2 may reach lower forms, which would raise its levels. In two bulk cells of amorphous IGZO, anneals gained 0.5 to 0.9 eV, though much of that may have been the glass's own ageing."], "members": [{"member": "0%: a vacancy of O, 4.2 Å into the amorphous Al₂O₃ from interface 1, orthorhombic HfO₂(100) under amorphous Al₂O₃ (at O212, which was bonded to three Al), from the valence edge of orthorhombic HfO₂", "note": "In HSE06 these two charges are never the lowest together. In a cell of twice the area, charge +2 relaxed to other bonds, which is part of its change there.", "HSE06": 3.93, "HISS": 4.48, "TASK": 4.12, "r²SCAN": 3.15}, {"member": "50%: a vacancy of O, 4.2 Å into the amorphous Al₂O₃ from interface 1, orthorhombic Hf₀.₅Zr₀.₅O₂(100) under amorphous Al₂O₃ (at O212, which was bonded to three Al), from the valence edge of orthorhombic Hf₀.₅Zr₀.₅O₂", "note": "In HSE06 these two charges are never the lowest together. A cell of twice the area moves HSE06's energy of charge +2 by -0.20 eV, so the values aren't converged to better than that.", "HSE06": 3.83, "HISS": 4.43, "TASK": 3.84, "r²SCAN": 3.07}], "agreement": {"margin": 0.05, "HISS against HSE06": {"on_each_member's_sign": {"agree": 2, "disagree": 0}, "on_each_pair's_order": {"agree": 0, "disagree": 0, "too_close_to_tell": 1}, "mean_difference": 0.575, "mean_absolute_difference_as_percent_of_the_mean_size": 14.8, "mean_absolute_difference_in_changes_between_members_as_percent_of_their_mean_size": 50.0}, "TASK against HSE06": {"on_each_member's_sign": {"agree": 2, "disagree": 0}, "on_each_pair's_order": {"agree": 1, "disagree": 0}, "mean_difference": 0.1, "mean_absolute_difference_as_percent_of_the_mean_size": 2.6, "mean_absolute_difference_in_changes_between_members_as_percent_of_their_mean_size": 180.0}, "r²SCAN against HSE06": {"on_each_member's_sign": {"agree": 2, "disagree": 0}, "on_each_pair's_order": {"agree": 1, "disagree": 0}, "mean_difference": -0.77, "mean_absolute_difference_as_percent_of_the_mean_size": 19.8, "mean_absolute_difference_in_changes_between_members_as_percent_of_their_mean_size": 20.0}}}, {"quantity": "the level +2/0, in eV over the valence edge that each member names", "methods_and_checks": ["Plane-wave PAW DFT, with waves that fade out about a cutoff of 510 eV and end at 561, the one k-point (¼, ¼, ¼) and 0.01 eV of Gaussian smearing. The meta-GGA r²SCAN and the screened hybrid HSE06 each relaxed all the atoms, at a fixed lattice. Each cell is a periodic stack of 200 to 350 atoms or so, and a charge's images are corrected for in a model of layered dielectrics. Each charge has the lowest form that a search found near that site with the charge kept at the defect. Where a level lies outside the stack's gap, one of its charges is only metastable, and may lie several eV over a form that gives its carrier to the bands. A layer's band edges are calculated apart, in the same functional on a k-mesh, and lined up by the potential at its inner atoms. They are the bulk material's, and lack a thin layer's confinement, though a monolayer's are those of the lone sheet. A crystal's have r²SCAN's shift from spin–orbit coupling, which nothing else has, and a glass's lie in the tails of its bands. Against 10 measured levels of dangling bonds at Si and SiC under SiO₂, HSE06 was 0.58 eV off on average (28% of the gap). That failed our check, as it did no better between like cases than predicting no change. On Si its +1/0 levels were on average 0.31 eV too low (28%), and its 0/−1 levels 0.13 eV too high (12%). On SiC those of a C adatom over a second-layer C, which may not be the measured centre, were 2.01 eV too high (62%). Against 46 measured levels of main-group defects in bulk crystals, placed in the middle of such stacks' channels, HSE06 gave a value for 43, and was 0.13 eV off on average (7% of the gap). That missed our marks, but beat predicting no change between like cases. Against 24 measured levels of transition metals placed likewise, HSE06 was 0.18 eV off on average (13% of the gap). That passed our check. Against 9 measured levels in insulators, which are less surely assigned, HSE06 gave a value for 7, and was 0.54 eV off on average (8% of the insulator's calculated gap), mostly too low. That missed our marks, but beat predicting no change between like cases. Against 36 measured valence offsets at insulators, HSE06 was 0.73 eV off on average (36% of their size), mostly too low. That missed our marks, but beat predicting no change between like cases. HSE06's isotropic hyperfine couplings were a median of 22% from 9 measured ones. That missed our marks, but beat predicting no change between like cases. No vacancy was annealed. An ionic glass can close up around an ionised one, so charge +2 may reach lower forms, which would raise its levels. In two bulk cells of amorphous IGZO, anneals gained 0.5 to 0.9 eV, though much of that may have been the glass's own ageing."], "members": [{"member": "0%: a vacancy of O, 4.2 Å into the amorphous Al₂O₃ from interface 1, orthorhombic HfO₂(100) under amorphous Al₂O₃ (at O212, which was bonded to three Al), from the valence edge of orthorhombic HfO₂", "note": "In a cell of twice the area, charge +2 relaxed to other bonds, which is part of its change there.", "HSE06": 3.76, "HISS": 4.39, "TASK": 3.78, "r²SCAN": 3.03}, {"member": "50%: a vacancy of O, 4.2 Å into the amorphous Al₂O₃ from interface 1, orthorhombic Hf₀.₅Zr₀.₅O₂(100) under amorphous Al₂O₃ (at O212, which was bonded to three Al), from the valence edge of orthorhombic Hf₀.₅Zr₀.₅O₂", "note": "A cell of twice the area moves HSE06's energy of charge +2 by -0.20 eV, so the values aren't converged to better than that.", "HSE06": 3.72, "HISS": 4.37, "TASK": 3.64, "r²SCAN": 3.0}], "agreement": {"margin": 0.05, "HISS against HSE06": {"on_each_member's_sign": {"agree": 2, "disagree": 0}, "on_each_pair's_order": {"agree": 0, "disagree": 0, "too_close_to_tell": 1}, "mean_difference": 0.64, "mean_absolute_difference_as_percent_of_the_mean_size": 17.1, "mean_absolute_difference_in_changes_between_members_as_percent_of_their_mean_size": null}, "TASK against HSE06": {"on_each_member's_sign": {"agree": 2, "disagree": 0}, "on_each_pair's_order": {"agree": 0, "disagree": 0, "too_close_to_tell": 1}, "mean_difference": -0.03, "mean_absolute_difference_as_percent_of_the_mean_size": 1.3, "mean_absolute_difference_in_changes_between_members_as_percent_of_their_mean_size": null}, "r²SCAN against HSE06": {"on_each_member's_sign": {"agree": 2, "disagree": 0}, "on_each_pair's_order": {"agree": 0, "disagree": 0, "too_close_to_tell": 1}, "mean_difference": -0.725, "mean_absolute_difference_as_percent_of_the_mean_size": 19.4, "mean_absolute_difference_in_changes_between_members_as_percent_of_their_mean_size": null}}}, {"quantity": "the level +1/0, in eV over the valence edge that each member names", "methods_and_checks": ["Plane-wave PAW DFT, with waves that fade out about a cutoff of 510 eV and end at 561, the one k-point (¼, ¼, ¼) and 0.01 eV of Gaussian smearing. The meta-GGA r²SCAN and the screened hybrid HSE06 each relaxed all the atoms, at a fixed lattice. Each cell is a periodic stack of 200 to 350 atoms or so, and a charge's images are corrected for in a model of layered dielectrics. Each charge has the lowest form that a search found near that site with the charge kept at the defect. Where a level lies outside the stack's gap, one of its charges is only metastable, and may lie several eV over a form that gives its carrier to the bands. A layer's band edges are calculated apart, in the same functional on a k-mesh, and lined up by the potential at its inner atoms. They are the bulk material's, and lack a thin layer's confinement, though a monolayer's are those of the lone sheet. A crystal's have r²SCAN's shift from spin–orbit coupling, which nothing else has, and a glass's lie in the tails of its bands. Against 10 measured levels of dangling bonds at Si and SiC under SiO₂, HSE06 was 0.58 eV off on average (28% of the gap). That failed our check, as it did no better between like cases than predicting no change. On Si its +1/0 levels were on average 0.31 eV too low (28%), and its 0/−1 levels 0.13 eV too high (12%). On SiC those of a C adatom over a second-layer C, which may not be the measured centre, were 2.01 eV too high (62%). Against 46 measured levels of main-group defects in bulk crystals, placed in the middle of such stacks' channels, HSE06 gave a value for 43, and was 0.13 eV off on average (7% of the gap). That missed our marks, but beat predicting no change between like cases. Against 24 measured levels of transition metals placed likewise, HSE06 was 0.18 eV off on average (13% of the gap). That passed our check. Against 9 measured levels in insulators, which are less surely assigned, HSE06 gave a value for 7, and was 0.54 eV off on average (8% of the insulator's calculated gap), mostly too low. That missed our marks, but beat predicting no change between like cases. Against 36 measured valence offsets at insulators, HSE06 was 0.73 eV off on average (36% of their size), mostly too low. That missed our marks, but beat predicting no change between like cases. HSE06's isotropic hyperfine couplings were a median of 22% from 9 measured ones. That missed our marks, but beat predicting no change between like cases. No vacancy was annealed. An ionic glass can close up around an ionised one, so charge +2 may reach lower forms, which would raise its levels. In two bulk cells of amorphous IGZO, anneals gained 0.5 to 0.9 eV, though much of that may have been the glass's own ageing."], "members": [{"member": "0%: a vacancy of O, 4.2 Å into the amorphous Al₂O₃ from interface 1, orthorhombic HfO₂(100) under amorphous Al₂O₃ (at O212, which was bonded to three Al), from the valence edge of orthorhombic HfO₂", "note": "In HSE06 these two charges are never the lowest together. In a cell of twice the area, charge +2 relaxed to other bonds, which is part of its change there.", "HSE06": 3.6, "HISS": 4.3, "TASK": 3.44, "r²SCAN": 2.91}, {"member": "50%: a vacancy of O, 4.2 Å into the amorphous Al₂O₃ from interface 1, orthorhombic Hf₀.₅Zr₀.₅O₂(100) under amorphous Al₂O₃ (at O212, which was bonded to three Al), from the valence edge of orthorhombic Hf₀.₅Zr₀.₅O₂", "note": "In HSE06 these two charges are never the lowest together. A cell of twice the area moves HSE06's energy of charge +2 by -0.20 eV, so the values aren't converged to better than that.", "HSE06": 3.6, "HISS": 4.31, "TASK": 3.44, "r²SCAN": 2.94}], "agreement": {"margin": 0.05, "HISS against HSE06": {"on_each_member's_sign": {"agree": 2, "disagree": 0}, "on_each_pair's_order": {"agree": 0, "disagree": 0, "too_close_to_tell": 1}, "mean_difference": 0.705, "mean_absolute_difference_as_percent_of_the_mean_size": 19.6, "mean_absolute_difference_in_changes_between_members_as_percent_of_their_mean_size": null}, "TASK against HSE06": {"on_each_member's_sign": {"agree": 2, "disagree": 0}, "on_each_pair's_order": {"agree": 0, "disagree": 0, "too_close_to_tell": 1}, "mean_difference": -0.16, "mean_absolute_difference_as_percent_of_the_mean_size": 4.4, "mean_absolute_difference_in_changes_between_members_as_percent_of_their_mean_size": null}, "r²SCAN against HSE06": {"on_each_member's_sign": {"agree": 2, "disagree": 0}, "on_each_pair's_order": {"agree": 0, "disagree": 0, "too_close_to_tell": 1}, "mean_difference": -0.675, "mean_absolute_difference_as_percent_of_the_mean_size": 18.8, "mean_absolute_difference_in_changes_between_members_as_percent_of_their_mean_size": null}}}, {"quantity": "the formation energy of charge +2, in eV, with atoms exchanged with their elements and the Fermi level at the valence edge that each member names", "methods_and_checks": ["Plane-wave PAW DFT, with waves that fade out about a cutoff of 510 eV and end at 561, the one k-point (¼, ¼, ¼) and 0.01 eV of Gaussian smearing. The meta-GGA r²SCAN and the screened hybrid HSE06 each relaxed all the atoms, at a fixed lattice. Each cell is a periodic stack of 200 to 350 atoms or so, and a charge's images are corrected for in a model of layered dielectrics. Each charge has the lowest form that a search found near that site with the charge kept at the defect. Where a level lies outside the stack's gap, one of its charges is only metastable, and may lie several eV over a form that gives its carrier to the bands. A layer's band edges are calculated apart, in the same functional on a k-mesh, and lined up by the potential at its inner atoms. They are the bulk material's, and lack a thin layer's confinement, though a monolayer's are those of the lone sheet. A crystal's have r²SCAN's shift from spin–orbit coupling, which nothing else has, and a glass's lie in the tails of its bands. Against 10 measured levels of dangling bonds at Si and SiC under SiO₂, HSE06 was 0.58 eV off on average (28% of the gap). That failed our check, as it did no better between like cases than predicting no change. On Si its +1/0 levels were on average 0.31 eV too low (28%), and its 0/−1 levels 0.13 eV too high (12%). On SiC those of a C adatom over a second-layer C, which may not be the measured centre, were 2.01 eV too high (62%). Against 46 measured levels of main-group defects in bulk crystals, placed in the middle of such stacks' channels, HSE06 gave a value for 43, and was 0.13 eV off on average (7% of the gap). That missed our marks, but beat predicting no change between like cases. Against 24 measured levels of transition metals placed likewise, HSE06 was 0.18 eV off on average (13% of the gap). That passed our check. Against 9 measured levels in insulators, which are less surely assigned, HSE06 gave a value for 7, and was 0.54 eV off on average (8% of the insulator's calculated gap), mostly too low. That missed our marks, but beat predicting no change between like cases. Against 36 measured valence offsets at insulators, HSE06 was 0.73 eV off on average (36% of their size), mostly too low. That missed our marks, but beat predicting no change between like cases. HSE06's isotropic hyperfine couplings were a median of 22% from 9 measured ones. That missed our marks, but beat predicting no change between like cases. No vacancy was annealed. An ionic glass can close up around an ionised one, so charge +2 may reach lower forms, which would raise its levels. In two bulk cells of amorphous IGZO, anneals gained 0.5 to 0.9 eV, though much of that may have been the glass's own ageing."], "members": [{"member": "0%: a vacancy of O, 4.2 Å into the amorphous Al₂O₃ from interface 1, orthorhombic HfO₂(100) under amorphous Al₂O₃ (at O212, which was bonded to three Al), from the valence edge of orthorhombic HfO₂", "note": "In a cell of twice the area, charge +2 relaxed to other bonds, which is part of its change there.", "HSE06": -0.98, "HISS": -1.77, "r²SCAN": 0.78}, {"member": "50%: a vacancy of O, 4.2 Å into the amorphous Al₂O₃ from interface 1, orthorhombic Hf₀.₅Zr₀.₅O₂(100) under amorphous Al₂O₃ (at O212, which was bonded to three Al), from the valence edge of orthorhombic Hf₀.₅Zr₀.₅O₂", "note": "A cell of twice the area moves HSE06's energy of charge +2 by -0.20 eV, so the values aren't converged to better than that.", "HSE06": -0.89, "HISS": -1.72, "r²SCAN": 0.84}], "agreement": {"margin": 0.05, "all methods": {"on_each_member's_sign": {"agree": 0, "disagree": 2}, "on_each_pair's_order": {"agree": 0, "disagree": 0, "too_close_to_tell": 1}}, "HISS against HSE06": {"on_each_member's_sign": {"agree": 2, "disagree": 0}, "on_each_pair's_order": {"agree": 0, "disagree": 0, "too_close_to_tell": 1}, "mean_difference": -0.81, "mean_absolute_difference_as_percent_of_the_mean_size": 86.6, "mean_absolute_difference_in_changes_between_members_as_percent_of_their_mean_size": 44.4}, "r²SCAN against HSE06": {"on_each_member's_sign": {"agree": 0, "disagree": 2}, "on_each_pair's_order": {"agree": 1, "disagree": 0}, "mean_difference": 1.75, "mean_absolute_difference_as_percent_of_the_mean_size": 186.6, "mean_absolute_difference_in_changes_between_members_as_percent_of_their_mean_size": 33.3}}}, {"quantity": "the formation energy of charge +1, in eV, with atoms exchanged with their elements and the Fermi level at the valence edge that each member names", "methods_and_checks": ["Plane-wave PAW DFT, with waves that fade out about a cutoff of 510 eV and end at 561, the one k-point (¼, ¼, ¼) and 0.01 eV of Gaussian smearing. The meta-GGA r²SCAN and the screened hybrid HSE06 each relaxed all the atoms, at a fixed lattice. Each cell is a periodic stack of 200 to 350 atoms or so, and a charge's images are corrected for in a model of layered dielectrics. Each charge has the lowest form that a search found near that site with the charge kept at the defect. Where a level lies outside the stack's gap, one of its charges is only metastable, and may lie several eV over a form that gives its carrier to the bands. A layer's band edges are calculated apart, in the same functional on a k-mesh, and lined up by the potential at its inner atoms. They are the bulk material's, and lack a thin layer's confinement, though a monolayer's are those of the lone sheet. A crystal's have r²SCAN's shift from spin–orbit coupling, which nothing else has, and a glass's lie in the tails of its bands. Against 10 measured levels of dangling bonds at Si and SiC under SiO₂, HSE06 was 0.58 eV off on average (28% of the gap). That failed our check, as it did no better between like cases than predicting no change. On Si its +1/0 levels were on average 0.31 eV too low (28%), and its 0/−1 levels 0.13 eV too high (12%). On SiC those of a C adatom over a second-layer C, which may not be the measured centre, were 2.01 eV too high (62%). Against 46 measured levels of main-group defects in bulk crystals, placed in the middle of such stacks' channels, HSE06 gave a value for 43, and was 0.13 eV off on average (7% of the gap). That missed our marks, but beat predicting no change between like cases. Against 24 measured levels of transition metals placed likewise, HSE06 was 0.18 eV off on average (13% of the gap). That passed our check. Against 9 measured levels in insulators, which are less surely assigned, HSE06 gave a value for 7, and was 0.54 eV off on average (8% of the insulator's calculated gap), mostly too low. That missed our marks, but beat predicting no change between like cases. Against 36 measured valence offsets at insulators, HSE06 was 0.73 eV off on average (36% of their size), mostly too low. That missed our marks, but beat predicting no change between like cases. HSE06's isotropic hyperfine couplings were a median of 22% from 9 measured ones. That missed our marks, but beat predicting no change between like cases. No vacancy was annealed. An ionic glass can close up around an ionised one, so charge +2 may reach lower forms, which would raise its levels. In two bulk cells of amorphous IGZO, anneals gained 0.5 to 0.9 eV, though much of that may have been the glass's own ageing."], "members": [{"member": "0%: a vacancy of O, 4.2 Å into the amorphous Al₂O₃ from interface 1, orthorhombic HfO₂(100) under amorphous Al₂O₃ (at O212, which was bonded to three Al), from the valence edge of orthorhombic HfO₂", "note": "In a cell of twice the area, charge +2 relaxed to other bonds, which is part of its change there.", "HSE06": 2.95, "HISS": 2.71, "r²SCAN": 3.93}, {"member": "50%: a vacancy of O, 4.2 Å into the amorphous Al₂O₃ from interface 1, orthorhombic Hf₀.₅Zr₀.₅O₂(100) under amorphous Al₂O₃ (at O212, which was bonded to three Al), from the valence edge of orthorhombic Hf₀.₅Zr₀.₅O₂", "note": "A cell of twice the area moves HSE06's energy of charge +2 by -0.20 eV, so the values aren't converged to better than that.", "HSE06": 2.94, "HISS": 2.7, "r²SCAN": 3.9}], "agreement": {"margin": 0.05, "all methods": {"on_each_member's_sign": {"agree": 2, "disagree": 0}, "on_each_pair's_order": {"agree": 0, "disagree": 0, "too_close_to_tell": 1}}, "HISS against HSE06": {"on_each_member's_sign": {"agree": 2, "disagree": 0}, "on_each_pair's_order": {"agree": 0, "disagree": 0, "too_close_to_tell": 1}, "mean_difference": -0.24, "mean_absolute_difference_as_percent_of_the_mean_size": 8.1, "mean_absolute_difference_in_changes_between_members_as_percent_of_their_mean_size": null}, "r²SCAN against HSE06": {"on_each_member's_sign": {"agree": 2, "disagree": 0}, "on_each_pair's_order": {"agree": 0, "disagree": 0, "too_close_to_tell": 1}, "mean_difference": 0.97, "mean_absolute_difference_as_percent_of_the_mean_size": 32.9, "mean_absolute_difference_in_changes_between_members_as_percent_of_their_mean_size": null}}}, {"quantity": "the formation energy of charge 0, in eV, with atoms exchanged with their elements", "methods_and_checks": ["Plane-wave PAW DFT, with waves that fade out about a cutoff of 510 eV and end at 561, the one k-point (¼, ¼, ¼) and 0.01 eV of Gaussian smearing. The meta-GGA r²SCAN and the screened hybrid HSE06 each relaxed all the atoms, at a fixed lattice. Each cell is a periodic stack of 200 to 350 atoms or so, and a charge's images are corrected for in a model of layered dielectrics. Each charge has the lowest form that a search found near that site with the charge kept at the defect. Where a level lies outside the stack's gap, one of its charges is only metastable, and may lie several eV over a form that gives its carrier to the bands. A layer's band edges are calculated apart, in the same functional on a k-mesh, and lined up by the potential at its inner atoms. They are the bulk material's, and lack a thin layer's confinement, though a monolayer's are those of the lone sheet. A crystal's have r²SCAN's shift from spin–orbit coupling, which nothing else has, and a glass's lie in the tails of its bands. Against 10 measured levels of dangling bonds at Si and SiC under SiO₂, HSE06 was 0.58 eV off on average (28% of the gap). That failed our check, as it did no better between like cases than predicting no change. On Si its +1/0 levels were on average 0.31 eV too low (28%), and its 0/−1 levels 0.13 eV too high (12%). On SiC those of a C adatom over a second-layer C, which may not be the measured centre, were 2.01 eV too high (62%). Against 46 measured levels of main-group defects in bulk crystals, placed in the middle of such stacks' channels, HSE06 gave a value for 43, and was 0.13 eV off on average (7% of the gap). That missed our marks, but beat predicting no change between like cases. Against 24 measured levels of transition metals placed likewise, HSE06 was 0.18 eV off on average (13% of the gap). That passed our check. Against 9 measured levels in insulators, which are less surely assigned, HSE06 gave a value for 7, and was 0.54 eV off on average (8% of the insulator's calculated gap), mostly too low. That missed our marks, but beat predicting no change between like cases. Against 36 measured valence offsets at insulators, HSE06 was 0.73 eV off on average (36% of their size), mostly too low. That missed our marks, but beat predicting no change between like cases. HSE06's isotropic hyperfine couplings were a median of 22% from 9 measured ones. That missed our marks, but beat predicting no change between like cases. No vacancy was annealed. An ionic glass can close up around an ionised one, so charge +2 may reach lower forms, which would raise its levels. In two bulk cells of amorphous IGZO, anneals gained 0.5 to 0.9 eV, though much of that may have been the glass's own ageing."], "members": [{"member": "0%: a vacancy of O, 4.2 Å into the amorphous Al₂O₃ from interface 1, orthorhombic HfO₂(100) under amorphous Al₂O₃ (at O212, which was bonded to three Al), from the valence edge of orthorhombic HfO₂", "note": "In a cell of twice the area, charge +2 relaxed to other bonds, which is part of its change there.", "HSE06": 6.54, "HISS": 7.02, "r²SCAN": 6.84}, {"member": "50%: a vacancy of O, 4.2 Å into the amorphous Al₂O₃ from interface 1, orthorhombic Hf₀.₅Zr₀.₅O₂(100) under amorphous Al₂O₃ (at O212, which was bonded to three Al), from the valence edge of orthorhombic Hf₀.₅Zr₀.₅O₂", "note": "A cell of twice the area moves HSE06's energy of charge +2 by -0.20 eV, so the values aren't converged to better than that.", "HSE06": 6.55, "HISS": 7.02, "r²SCAN": 6.85}], "agreement": {"margin": 0.05, "all methods": {"on_each_member's_sign": {"agree": 2, "disagree": 0}, "on_each_pair's_order": {"agree": 0, "disagree": 0, "too_close_to_tell": 1}}, "HISS against HSE06": {"on_each_member's_sign": {"agree": 2, "disagree": 0}, "on_each_pair's_order": {"agree": 0, "disagree": 0, "too_close_to_tell": 1}, "mean_difference": 0.475, "mean_absolute_difference_as_percent_of_the_mean_size": 7.3, "mean_absolute_difference_in_changes_between_members_as_percent_of_their_mean_size": null}, "r²SCAN against HSE06": {"on_each_member's_sign": {"agree": 2, "disagree": 0}, "on_each_pair's_order": {"agree": 0, "disagree": 0, "too_close_to_tell": 1}, "mean_difference": 0.3, "mean_absolute_difference_as_percent_of_the_mean_size": 4.6, "mean_absolute_difference_in_changes_between_members_as_percent_of_their_mean_size": null}}}]}